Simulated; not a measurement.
{"formula": "BiOF", "space_group": "Pnma", "property": "effective masses", "method": {"name": "r²SCAN without spin–orbit coupling or phonons, as the bare bands' conductivity masses, averaged over each edge's carriers at 300 K", "program": "The DFT code and BoltzTraP2 26.3.1"}, "notes": ["A carrier's mass is the harmonic mean over directions.", "The distance to the next band is the least at one k-point, among the states within 0.1 eV of the edge.", "Spin–orbit coupling on its heavy atoms can change the masses markedly.", "Coordinates of k are in the reciprocal axes of the conventional cell.", "The remaining notes are on the crystal's structure and ground state.", "With spin–orbit coupling a gap in r²SCAN is usually too narrow, so it needn't be nearer the real one than the gap without."], "caution": "Some of these results are doubtful; see the notes after them.", "structure": {"cell": {"a": 6.463, "b": 3.607, "c": 7.697}, "sites": [["Bi", "4c", 0.2039, 0.25, 0.0969], ["O", "4c", 0.0042, 0.25, 0.8647], ["F", "4c", 0.1456, 0.25, 0.414]], "relaxed_in": "r²SCAN", "starting_structure": "a calculated one from the Materials Project"}, "values": {"electron_mass_mₑ": 0.69, "electron_masses_by_direction_mₑ": {"along b": 0.41, "along c": 0.65, "along a": 2.7}, "electron_density_of_states_mass_mₑ": 0.9, "effective_density_of_conduction_states_at_300_K_per_cm3": 2.1e+19, "conduction_bottom_at": "Γ", "distance_to_the_next_conduction_band_eV": 0.47, "hole_mass_mₑ": 3.4, "hole_masses_by_direction_mₑ": {"along b": 1.9, "along a": 4.7, "along c": 6.8}, "hole_density_of_states_mass_mₑ": 5.2, "effective_density_of_valence_states_at_300_K_per_cm3": 2.9e+20, "valence_top_at": "zone-boundary point k = (0.5, 0, 0.5)", "distance_to_the_next_valence_band_eV": 0.0}, "ground_state": {"method": "r²SCAN", "program": "dft", "energy_above_hull_meV_per_atom": 38, "magnetic_order": "none"}, "notes_on_the_results": {"notes": ["Two bands meet at the valence top, to within 5 meV.", "With spin–orbit coupling the conduction bottom is at a point near k = (0.17, 0, 0), so the electrons' masses may differ from these.", "The remaining notes are on the crystal's structure and ground state.", "The crystal lies 38 meV per atom above another structure of this formula, one built by analogy with a form of ScOF, in space group Pbcm.", "Another structure of this formula, a measured one (COD 1008842) in space group P4/nmm, lies 36 meV per atom below the crystal.", "Without spin–orbit coupling, a wide gap in r²SCAN of an oxide of Bi is typically within about 10% of the measured edge of absorption."], "on_the_method": {"known_error": "We have no test on bands as narrow as its holes', whose masses depend strongly on the functional, and whose real carriers often hop as small polarons."}}, "run_times": {"this_property": ["r²SCAN single point with band energies, 2 runs (12 atoms, 60 k-points): 14 s (bands at 65 k-points) and 19 s (bands at 97 k-points) on 4 vCPUs (AMD EPYC).", "r²SCAN single point with band energies, 4 runs (12 atoms, 60 k-points): from 7 s (bands at 194 k-points) to 11 s (bands at 320 k-points) on 16 vCPUs, summing to 36 s.", "BoltzTraP2, band interpolation and Boltzmann transport (12 atoms, 4 bands, 571 irreducible k-points): 27 s on 4 vCPUs (AMD EPYC).", "Together these used 14 vCPU-minutes."]}}